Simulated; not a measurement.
{"formula": "Li2MoF6", "space_group": "P4_2/mnm", "property": "a calculation that gave no result", "of": {"calculation": "the dielectric response"}, "method": {"name": "the dielectric response, for the crystal as relaxed in r²SCAN+U (U = 2.7 eV on Mo)", "program": "dft"}, "notes": ["Perturbation theory here doesn't take r²SCAN+U with spin. So this calculation moves atoms for the vibrations and the Born charges, and takes the electronic permittivity from HSE06, or failing that from PBEsol. It also repeats the whole in PBEsol, for comparison.", "The remaining notes are on the crystal's structure and ground state.", "The gap in r²SCAN+U may be too narrow, but a U on Mo or W can also open a gap in a crystal that is really a metal.", "r²SCAN+U can choose the wrong magnetic order, or give one to a crystal that really has none."], "caution": "The crystal's structure or ground state is in some doubt; see the notes after the results.", "structure": {"cell": {"a": 4.644, "c": 9.221}, "sites": [["Li", "4e", 0, 0, 0.3356], ["Mo", "2a", 0, 0, 0], ["F", "4f", 0.2971, 0.2971, 0], ["F", "8j", 0.3051, 0.3051, 0.3367]], "relaxed_in": "r²SCAN+U (U = 2.7 eV on Mo)", "starting_structure": "a measured one from the Crystallography Open Database"}, "ground_state": {"method": "r²SCAN+U", "program": "dft", "energy_above_hull_meV_per_atom": 0, "magnetic_order": "ferromagnetic", "kind_of_order_is_decided_in_this_method": false}, "notes_on_the_results": {"notes": ["With an atom moved, the magnetic atoms' orbitals changed their filling, so the response couldn't be followed.", "The remaining notes are on the crystal's structure and ground state.", "The magnetic order is undecided, since the lowest states are too close to rank with confidence.", "The gap depends on the order: in r²SCAN+U and on the same k-points, another state, with opposed spins and no net moment, has a gap that is 0.08 eV wider."]}, "run_times": {"this_calculation": ["r²SCAN+U finite-difference Γ-point phonons with their ground state (18 atoms, 64 k-points, spin-polarised): 4.1 min on 16 vCPUs (Intel Xeon).", "r²SCAN+U single point with Berry-phase polarisation (18 atoms, 196 k-points, spin-polarised): 21 s on 4 vCPUs (Intel Xeon).", "r²SCAN+U single point with Berry-phase polarisation, 9 runs (18 atoms, 196 k-points, spin-polarised): 17 s to 1.9 min each on 16 vCPUs (Intel Xeon), summing to 7.5 min.", "Together these used 3.1 vCPU-hours."]}}